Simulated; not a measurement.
{"formula": "BiCoSe", "space_group": "P2_13", "property": "point defect", "of": {"defect": "I on Se's site"}, "method": {"name": "HSE06 supercell at one k-point, with the atoms held where r²SCAN left them after a search in PBEsol, and corrected for its size", "program": "VASP 6.6.1, with our DFT code for the band gap and the permittivities, and pydefect 0.10.1 for the correction"}, "notes": ["HSE06 may make the gap of a non-magnetic compound of Co far too wide, as it does pyrite's by over 1 eV, so levels may lie nearer one edge or both than is given.", "The remaining notes are on the crystal's structure and ground state.", "Without spin–orbit coupling, the gap in r²SCAN of a compound of Pb, Bi or Po can be far wider than the real one, as it is in PbTe and Bi₂Te₃.", "With spin–orbit coupling a gap in r²SCAN is usually too narrow, so it needn't be nearer the real one than the gap without.", "r²SCAN puts the magnetic metals Cr, Fe and Co too low in energy beside many of their compounds, so this crystal's energy above the hull may be too high."], "caution": "Some of these results are doubtful; see the notes after them.", "values": {"host_band_gap_eV": 0.82, "stable_charges": null, "transition_levels": null}, "structure": {"cell": {"a": 6.133}, "sites": [["Bi", "4a", 0.3658, 0.3658, 0.3658], ["Co", "4a", 0.0172, 0.0172, 0.0172], ["Se", "4a", 0.6257, 0.6257, 0.6257]], "relaxed_in": "r²SCAN", "starting_structure": "a calculated one from the Alexandria database"}, "ground_state": {"method": "r²SCAN", "program": "our DFT code", "energy_above_hull_meV_per_atom": 115, "magnetic_order": "none"}, "notes_on_the_results": {"notes": ["Charges from +1 to −1 were calculated, in a supercell of 48 atoms whose images lie 10.6 Å apart. There, at one mean-value k-point, away from Γ, VASP relaxed ten defect structures with PBEsol, and then, with r²SCAN, the best at each charge that the defect held. A relaxation stops, often at its first step in the second functional, once it is predicted to gain under 4 meV more in the first or 8 meV in the second, and that gain is counted. One that runs out of steps may have up to 50 meV left. The size correction (after Kumagai and Oba) uses a static permittivity of 35, from our DFT code's perturbation theory with r²SCAN. That functional gives this crystal a direct gap of only 0.54 eV, so the permittivity is a rough one, from a coarse k-mesh that avoids the points of high symmetry.", "VASP then ran HSE06 on two of the defect's structures and on the perfect cell, with the atoms held. Those are the states that were stable in r²SCAN or might become so, and the hybrid hasn't tested any other charge. The valence-band top is the perfect cell's highest level, moved by r²SCAN's step from its k-point to the true top, and the gap of 0.8 eV is HSE06's by our DFT code. These values leave out spin–orbit coupling, which narrows the ground state's gap by 0.11 eV.", "The defect seems to be neutral at every Fermi level, with no level found in the gap. No positive state was found to be stable in the gap. No negative state was found to be stable in the gap.", "Counting from the valence-band top, the study from r²SCAN's energies, in the same gap, has (+1/0) shallow, about 0.035 eV from the conduction-band bottom by a hydrogen-like model.", "At a charge of 0, with one unpaired electron, it has 3 Co at 2.53 to 2.55 Å and 1 Bi at 2.98 Å, where Se had 3 Co at 2.45 Å and 1 Bi at 2.76 Å.", "At a charge of 0 the host's own atoms have taken moments in the hybrid, which the runs without spin lack. That can make it far too stable, so these levels and energies can't be trusted. At a charge of −1 the extra electrons spread widely from each of the search's usual starting structures that settled in PBEsol, whose conduction band lies too low. So four distorted starting structures were relaxed again at a k-point where that band lies 0.12 eV higher. None gave a settled structure with those electrons localised in the gap. A DX centre isn't ruled out.", "In our runs such a defect very seldom keeps an odd electron at every Fermi level, so another stable charge and its level may well have been missed. Only the nearest neighbours are listed, so longer bonds may be left out.", "The remaining notes are on the crystal's structure and ground state.", "Learned potentials relaxed some other structures of this formula and put them higher, and DFT didn't calculate them, so one may still be lower."], "on_the_method": {"known_error": "Twenty donors' levels were 0.13 eV from measured ones on average, but the eight deeper than 0.1 eV were 0.3 off and the worst 1.2."}}, "run_times": {"this_property": ["Our DFT code, HSE06 single point with band energies (12 atoms, 54 k-points, bands at 3 k-points): 2.3 min on 16 vCPUs (Intel Xeon).", "Our DFT code, HSE06 single point (12 atoms, 54 k-points): 58 s on 16 vCPUs (Intel Xeon).", "Our DFT code, r²SCAN single point with band energies (12 atoms, 5×5×5 k-mesh, bands at 4 k-points): 24 s on 4 vCPUs (Intel Xeon).", "Our DFT code, r²SCAN DFPT permittivity and Born charges with their ground state (12 atoms, 32 k-points): 28 min on 4 vCPUs (Intel Xeon).", "Our DFT code, r²SCAN DFPT Γ-point phonons with their ground state (12 atoms, 32 k-points): 23 min on 16 vCPUs (Intel Xeon).", "pydefect, finite-size charge corrections, 10 runs: 2 to 3 s each on 4 vCPUs (AMD EPYC), summing to 27 s.", "Its runs, timed or not, include those on the perfect crystal, and the semilocal search for the defect's structures."]}}